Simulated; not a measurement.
{"formula": "K3Nd2TmSe6", "space_group": "C2/m", "property": "refractive index and optical absorption", "method": {"name": "r²SCAN+rVV10 by independent particles, moved to HSE06's gap, without excitons, local fields, phonons or spin–orbit coupling", "program": "our DFT code", "known_error": "We have no test with 4f electrons held in the core, and in our tests on 54 other crystals with direct gaps over 1.2 eV, it missed the refractive index measured below the gap by 3% on average."}, "notes": ["The 4f electrons of Nd and Tm are held in the core, so every transition from or to them is missing, and the real crystal can absorb light below these onsets.", "The onsets share the error of HSE06's gap. In our tests on six semiconductors with 4f electrons in the core, HSE06's gap was narrower than the measured one, mostly an edge of absorption, by 0.35 eV on average and by up to 0.6.", "Coordinates of k are in the reciprocal axes of the conventional cell.", "The remaining notes are on the crystal's structure and ground state.", "Nd and Tm are calculated as trivalent, with their 4f electrons held in the core, so those moments and levels are left out. Their PAW files are pslibrary's, regenerated with an added f projector that was set by agreement with VASP.", "Tm's empty 4f level may really lie below the conduction band, and narrow the gap.", "The gap in r²SCAN+rVV10 is usually too narrow, unless a real 4f level lies inside it."], "values": {"refractive_index_at_long_wavelengths": 2.29, "electronic_permittivity": 5.23, "refractive_index_at_589_nm": 2.44, "refractive_index_at_589_nm_by_polarisation": {"perpendicular to the ab plane": 2.31, "along b": 2.5, "along a": 2.5}, "birefringence_at_long_wavelengths": 0.135, "birefringence_at_589_nm": 0.188, "abbe_number": 10, "onset_of_direct_absorption_at_1_per_μm_eV": 3.34, "onset_above_band_gap_eV": 0.68, "onset_of_direct_absorption_at_10_per_μm_eV": 3.46, "direct_absorption_at_589_nm_per_μm": 0, "efficiency_of_an_ideal_solar_cell_0.5_μm_thick_by_direct_absorption_percent": 1.7}, "structure": {"cell": {"a": 7.356, "b": 12.743, "c": 7.951, "beta": 107.98}, "sites": [["K", "2a", 0, 0, 0], ["K", "4g", 0, 0.331, 0], ["Nd", "4h", 0, 0.1663, 0.5], ["Tm", "2d", 0, 0.5, 0.5], ["Se", "4i", 0.2487, 0, 0.7114], ["Se", "8j", 0.2312, 0.339, 0.7108]], "relaxed_in": "r²SCAN+rVV10", "starting_structure": "a calculated one from the Alexandria database"}, "ground_state": {"method": "r²SCAN+rVV10", "program": "our DFT code", "energy_above_hull_meV_per_atom": 6, "magnetic_order_without_4f_moments": "none"}, "notes_on_the_results": {"notes": ["Every transition is moved up by 0.51 eV, which makes the least direct gap 3.12 eV, as in HSE06. The band gap in HSE06 is 2.66 eV, and without phonons nothing is absorbed between the two.", "The transition across r²SCAN+rVV10's least direct gap, at the zone-boundary point k = (0.5, 0.5, −0.5), is forbidden or nearly so: its Kane energy 2|p|²/m is under 0.01 eV. The first transition at that point whose mean Kane energy is 1 eV or more lies 0.23 eV higher.", "Some polarisation reaches 1 per μm at 3.33 eV, and at 3.41 eV all of them do, a spread of 0.08 eV. The first polarisation lies at 8° from a and the last perpendicular to the ab plane, 80° apart.", "Up to 10 eV, the mean ε₂, smoothed by 0.1 eV, has peaks of 8.7 at 3.9 eV, 8.3 at 6.7 eV and 7.9 at 7.5 eV.", "Sunlight (AM1.5G) offers 4.4 mA/cm² above the band gap of 2.66 eV, of which a film 500 nm thick on a mirror, with no reflection at its front, absorbs 0.8 by direct transitions. With only the radiative loss of a perfect absorber with that gap, a film's efficiency would be 1.7%. With so indirect a gap a real film also absorbs with a phonon's help, as silicon does, and could be far more efficient."]}, "run_times": {"this_property": ["Our DFT code, HSE06 single point with band energies (12 atoms, 3×3×3 k-mesh, bands at 5 k-points): 3.2 min on 16 vCPUs (Intel Xeon).", "Our DFT code, r²SCAN+rVV10 single point with independent-particle optics (12 atoms, 48 k-points, 156 bands, k·p interpolation between the k-points): 50 s on 4 vCPUs (AMD EPYC).", "Our DFT code, r²SCAN+rVV10 single point with independent-particle optics (12 atoms, 48 k-points, 1 k-point for the optics, 42 empty bands): 22 s on 4 vCPUs (AMD EPYC).", "Together these used 56 vCPU-minutes."]}}